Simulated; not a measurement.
{"fragment": "CH3", "formula": "CH3", "covered_by": "hfac*, 2 in the cell, or 1.3 a nm²", "abbreviations": {"hfac": "hexafluoroacetylacetonate, C5HO2F6"}, "face": "Rh(111)", "about": "Part of a network of reactions for the thermal atomic layer deposition of Rh on itself. The slab was cut from the crystal at rev-vdW-DF2's lattice (a = 3.811 Å), and is 6.6 Å thick, with its lowest 50% of atoms held. In rev-vdW-DF2's tests of this slab with Cl, CO and an adatom, a finer k-mesh than the energies' moved an energy of adsorption by up to 0.01 eV (0.6%), a wider cell (where the site was the same) by 0.04 eV (2.1%), and more held layers by 0.06 eV (3.0%), where the percentages are of those energies' mean size. The clean slab has no moment in rev-vdW-DF2, but r²SCAN+rVV10 has a magnetic state that is 3 meV an atom lower, which isn't used.", "method": "Plane-wave PAW DFT in our DFT code. rev-vdW-DF2 made the structures and vibrations, from starts that learned potentials proposed, and r²SCAN+rVV10, optB88-vdW and RPBE are single points on those structures. optB88-vdW is close kin to rev-vdW-DF2, so their agreement shows little. RPBE has no dispersion, so it binds large fragments too weakly, to the slab and to each other. A star marks what is adsorbed. Energies are electronic, with no zero-point energy unless they say so. PET-MAD ran with D3 dispersion. The slab is Rh100, with its lowest 50 atoms held, in a cell of 1.57 nm² by 25 Å, with a dipole correction. Its k-mesh is 2×2 shifted for structures and 3×3 for energies, which are extrapolated from a Gaussian smearing of 0.2 eV. Each energy had a search for lower electronic states. rev-vdW-DF2's also tested for a magnet, and the other methods have spin only where it found one. In a bond or a structure the slab's atoms are marked (s) and the layer's (l), and z is from the slab's highest atom under the layer alone. Atoms count as bonded within 1.22 times the sum of their covalent radii plus 0.1 Å, and hollows of different stacking aren't told apart. Wavenumbers are with the slab held still, so by the reduced mass the stretch of a bond to one of its atoms is too low, by up to about half where that atom is much the lighter. The layer is held still too, so the stretch of a heavy atom's bond to one of its light atoms can be several times too low. The layer's copies are spectators, and whatever the equation names is added to them. Every structure has that same count, which stay whole on the slab but are arranged anew, and its energy is taken against the layer alone, as its own search arranged it, which needn't be the lowest way. What is added can squeeze the spectators into the rest of a small cell, which can cost more than on a wide face at this coverage. Only a metal atom that is added, bare or in a complex, may bond to spectators, and not if one of its ligands is their like. Any other bond to one counts as another species, and so as another step. Whether such a layer would form, or last at a process's temperature, isn't tested here.", "the_layer_alone_in_rev-vdW-DF2": {"copies_by_their_bonds": {"C to 1 Rh (×3); O to 1 Rh; O to 2 Rh": 2}}, "known_errors": ["Against 9 binding energies of H, O and small molecules on Ru, Rh and Ir, derived from measurements, the mean absolute error was 0.33 eV (29% of the mean size) in rev-vdW-DF2, 0.49 (43%) in r²SCAN+rVV10, 0.33 (29%) in optB88-vdW and 0.29 (25%) in RPBE. In rev-vdW-DF2, all of them were too strong. RPBE's error is mostly that of NH₃ and two alkanes, which it binds too weakly or not at all. In rev-vdW-DF2, 7 differences between them of over 0.2 eV (0.61 on average) were 25% off, and 100% had the right sign. So rev-vdW-DF2 missed our pass mark (0.2 eV and 25%, with differences under 50% off and 85% right in sign). Trends between faces are barely tested. No measured case had a halogen, a precursor or a large ligand, or was on Mo or a compound.", "That check is of clean faces. Among spectators only two values were checked, water's binding among O on Ru and CO's barrier to burning among O on Rh (with 0.44 of a layer, against the measured 0.5), and the mean absolute error was 0.18 eV (20% of the mean size) in rev-vdW-DF2, 0.33 (37%) in r²SCAN+rVV10, 0.18 (21%) in optB88-vdW and 0.27 (30%) in RPBE. These are too few for a pass.", "A lower arrangement may exist. A fragment that is no step's reactant has seldom had such a start.", "Of 161 random states and tops on covered faces, a search twice as long from another seed found one lower by over 0.1 eV for 29 (18%), by 1.12 eV at most, and only a higher one for 25. It found one for 1 of the 2 that had none.", "In 14 random cases with no spin in the narrower cells, VASP's r²SCAN+rVV10 gave the saddles' heights over their two ends within 0.008 eV of this program's on average (1.0% of their mean size), and 0.04 eV at worst."], "search": "The learned potential PET-MAD relaxed 73 starts, and then 32 changes to the lowest. Some were set aside, as a spectator broke up (2 starts). Another learned potential relaxed the lowest again. DFT relaxed 4 of the proposed structures.", "reaction": "CH3(g) → CH3*", "its_energy_eV": {"covered": {"rev-vdW-DF2": -2.25, "r²SCAN+rVV10": -2.24, "optB88-vdW": -2.13, "RPBE": -1.51, "range": "0.74 eV, 36% of their mean size (0.12 eV without RPBE)", "signs": "agree"}, "clean": {"rev-vdW-DF2": -2.13, "r²SCAN+rVV10": -2.13, "optB88-vdW": -1.99, "RPBE": -1.41}}, "rise_from_the_clean_face_eV": {"rev-vdW-DF2": -0.12, "r²SCAN+rVV10": -0.11, "optB88-vdW": -0.14, "RPBE": -0.1, "range": "0.04 eV, 34% of their mean size (0.03 eV without RPBE)", "signs": "agree"}, "in_rev-vdW-DF2": {"bonded": "C to 3 Rh", "bonded_on_the_clean_face": "C to 3 Rh", "bonds_to_the_slab_Å": {"C1–Rh(s)": [2.25, 2.26, 2.29]}, "own_bonds_Å": {"C1–H2": 1.12, "C1–H3": 1.12, "C1–H4": 1.12}, "bader_charge_e": -0.14, "bader_charges_e": {"C1": -0.34, "H2": 0.07, "H3": 0.07, "H4": 0.06}, "work_function_eV": {"the_layer_alone": 5.93, "with_it": 5.78}, "wavenumbers_cm-1": "189 203 339 404 469 481 1177 1265 1278 2707 2754 2784", "to_the_nearest_spectators_Å": ["H4–F(l) 2.91", "C1–O(l) 3.39"], "structure_Å": "C1 0.00 0.00 1.43; H2 0.90 0.53 1.85; H3 -0.88 0.54 1.87; H4 0.00 -1.02 1.89; Rh(s) -0.01 -1.60 -0.20; Rh(s) -1.37 0.74 -0.21; Rh(s) 1.34 0.75 -0.21; F(l) 2.69 -1.90 2.58; O(l) -0.29 3.36 1.80"}, "notes": ["Some of the clean face's values are from a cell of another width."], "run_times": ["a search for a fragment's layers with the learned potential PET-MAD (184 atoms): 4,902 s on 16 vCPUs (AMD EPYC).", "anneals by molecular dynamics, and relaxations with a learned potential, and not DFT (128 atoms): 99 s on one shared H100.", "relaxations with a learned potential, and not DFT, 2 runs (128 to 132 atoms): 2 to 3 s each on one shared H100.", "rev-vdW-DF2 relaxation of a slab in our DFT code, 8 runs (128 to 132 atoms): 187 to 705 s each on 16 vCPUs (AMD EPYC, Intel Xeon).", "rev-vdW-DF2 single point on a slab in our DFT code, with a search for lower electronic states, 5 runs (128 to 132 atoms): 104 to 2,424 s each on 16 vCPUs (AMD EPYC, Intel Xeon).", "a search for a fragment's poses with the learned potential PET-MAD (104 atoms): 111 s on 16 vCPUs (AMD EPYC).", "a search for a fragment's poses among spectators with the learned potential PET-MAD (132 atoms): 501 s on 16 vCPUs (AMD EPYC).", "r²SCAN+rVV10 single point on a slab in our DFT code, with a search for lower electronic states, 2 runs (128 to 132 atoms): 637 to 762 s each on 16 vCPUs (Intel Xeon).", "optB88-vdW single point on a slab in our DFT code, with a search for lower electronic states, 2 runs (128 to 132 atoms): 285 to 548 s each on 16 vCPUs (Intel Xeon).", "RPBE single point on a slab in our DFT code, with a search for lower electronic states, 2 runs (128 to 132 atoms): 91 to 103 s each on 16 vCPUs (AMD EPYC).", "rev-vdW-DF2 force constants of an adsorbate by finite differences in our DFT code (132 atoms): 842 s on 16 vCPUs (AMD EPYC)."]}